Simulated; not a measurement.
{"formula": "Sc3Rh7P4", "space_group": "C2/m", "property": "relaxed structure and formation energy", "method": {"name": "r²SCAN", "program": "dft", "known_error": "On compounds other than oxides and halides in our tests, it missed measured formation enthalpies by 0.06 eV per atom and volumes by 1.6% on average. Its competing phases and elements may have used any of our builds. Put on one zero, their energies agreed within 0.13 meV per atom in nine of ten, but about one magnetic run in fifty ended in another state."}, "notes": ["A learned potential took the relaxation's first steps, and DFT finished it. No distortion of lower symmetry was looked for, except any that an order of spins or orbitals brings, so the crystal may be unstable against one.", "The hull is built from a list of measured and predicted phases of these elements, in the same method. Most of those were relaxed by a learned potential and then loosely by DFT, which in a few left the potential's cell as it was.", "In our tests the cohesive energies of 22 transition metals missed by 0.4 eV per atom on average, and a compound carries its elements' errors in proportion.", "The states at the Fermi level are averaged over about 0.1 eV.", "A label such as Sc1 counts that element's sites, in the structure's order.", "The formation energy is relative to hcp Sc (ferromagnetic in r²SCAN, unlike the real metal; the moments lower that metal by about 40 meV per Sc atom), fcc Rh and black P (measured enthalpies usually start from red P or else from white P, which lies higher).", "Our list of phases has no other structure of this formula, so none was compared."], "values": {"formation_energy_eV_per_atom": -1.153, "energy_above_hull_meV_per_atom": 0, "cohesive_energy_eV_per_atom": 5.7, "band_gap_eV": 0.0, "states_at_fermi_level_per_eV_per_atom": 0.54, "unenhanced_sommerfeld_coefficient_mJ_per_K2_per_mol_of_atoms": 1.27, "density_g_per_cm3": 7.93, "volume_Å3_per_atom": 14.64, "magnetic_order": "none", "dimensions_of_bonding": 3, "is_polar": false, "nearest_neighbours_Å": {"Rh–P": 2.26, "Sc–P": 2.74, "Sc–Rh": 2.79}, "neighbours": {"Sc1": "6 P (2 at 2.74 and 4 at 2.99 Å) and 10 Rh (4 at 3.03, 2 at 3.12 and 4 at 3.30 Å) [ScP₆ octahedron, angles 80 to 100°]", "Sc2": "10 Rh at 2.79 to 3.17 Å and 4 P (2 at 2.81 and 2 at 2.85 Å) [1 more P at 3.47 Å]", "Rh1": "2 P at 2.42 Å (180° apart), 4 Sc at 2.79 Å and 6 Rh (4 at 2.83 and 2 at 2.89 Å)", "Rh2 and Rh4": "3 P at 2.33 to 2.41 Å, 5 Rh at 2.73 to 2.89 Å and 4 Sc at 2.86 to 3.12 Å", "Rh3": "4 P (1 at 2.26, 1 at 2.35 and 2 at 2.53 Å), 3 Rh (1 at 2.75 and 2 at 2.82 Å) and 5 Sc (2 at 2.90, 1 at 3.17 and 2 at 3.30 Å) [RhP₄ tetrahedron, uneven bonds, angles 99 to 114°]", "P1": "6 Rh at 2.35 to 2.53 Å and 3 Sc (1 at 2.74 and 2 at 2.81 Å)", "P2": "5 Rh at 2.26 to 2.41 Å and 4 Sc (2 at 2.85 and 2 at 2.99 Å)"}, "shortest_distances_of_other_pairs_Å": {"Sc–Sc": 3.84}, "lowest_mixture_of_other_formulas": [{"formula": "Sc2Rh5P2", "space_group": "P4/mmm", "share_of_atoms": 0.429, "formation_energy_eV_per_atom": -1.037, "structure_is_from": "Alexandria"}, {"formula": "ScRhP", "space_group": "Pnma", "share_of_atoms": 0.357, "formation_energy_eV_per_atom": -1.396, "structure_is_by_analogy": true}, {"formula": "Rh2P", "space_group": "Fm-3m", "share_of_atoms": 0.214, "formation_energy_eV_per_atom": -0.844, "structure_is_from": "the Materials Project"}], "energy_above_that_mixture_meV_per_atom": -29}, "structure": {"cell": {"a": 14.49, "b": 3.843, "c": 8.852, "beta": 123.73}, "sites": [["Sc", "2a", 0, 0, 0], ["Sc", "4i", 0.3318, 0, 0.3358], ["Rh", "2c", 0, 0, 0.5], ["Rh", "4i", 0.1683, 0, 0.4212], ["Rh", "4i", 0.3002, 0, 0.9511], ["Rh", "4i", 0.4931, 0, 0.7289], ["P", "4i", 0.1092, 0, 0.8281], ["P", "4i", 0.3312, 0, 0.7271]], "relaxed_in": "r²SCAN", "before_relaxation": {"source": "a calculated one from the Alexandria database", "space_group": "C2/m", "cell": {"a": 14.588, "b": 3.867, "c": 8.898, "beta": 123.66}, "sites": [["Sc", "2a", 0, 0, 0], ["Sc", "4i", 0.3312, 0, 0.3344], ["Rh", "2c", 0, 0, 0.5], ["Rh", "4i", 0.1683, 0, 0.4215], ["Rh", "4i", 0.3006, 0, 0.9523], ["Rh", "4i", 0.493, 0, 0.7285], ["P", "4i", 0.1091, 0, 0.8287], ["P", "4i", 0.3312, 0, 0.7275]]}}, "notes_on_the_results": {"notes": ["Through its 6 P, Sc1 shares edges with 4 Sc and 10 Rh, and corners with 8 Sc (Sc–P–Sc 136 to 144°) and 12 Rh. Through its 4 P, Sc2 shares edges with 3 Sc and 5 Rh, and corners with 4 Sc (Sc–P–Sc 136 to 144°) and 12 Rh. Through its 2 to 4 P, each Rh shares edges with 0 to 5 Sc and 0 to 3 Rh, and corners with 3 to 8 Sc and 8 to 13 Rh (Rh–P–Rh 72 to 149°).", "The relaxed crystal is itself among the listed phases, one from Alexandria.", "No lower state came from starting with parallel or opposed spins."]}, "run_times": {"relaxation_and_ground_state": ["The learned potential PET-MAD, first guess at the structure, which DFT may not use (14 atoms): 15 s on 4 vCPUs (AMD EPYC).", "r²SCAN single point, 3 runs (14 atoms): from 18 s (160 k-points, light settings) to 20 s (192 k-points, light settings) on 4 vCPUs (AMD EPYC), summing to 57 s.", "r²SCAN single point, 10 runs: from 10 s (14 atoms, 160 k-points, spin-polarised, light settings) to 44 s (28 atoms, 96 k-points, spin-polarised, light settings) on 16 vCPUs (AMD EPYC), summing to 3.4 min.", "r²SCAN relaxation (14 atoms, 200 k-points, 6 steps): 16 s on 16 vCPUs (AMD EPYC).", "r²SCAN single point with band energies (14 atoms, 240 k-points, bands at 315 k-points): 17 s on 16 vCPUs (AMD EPYC).", "Together these used 68 vCPU-minutes."]}}